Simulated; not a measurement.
{"formula": "CoSc2IrO8", "space_group": "Cmmm", "property": "phonon spectrum", "method": {"name": "harmonic phonons by finite displacements in r²SCAN+U", "program": "The DFT code for the forces and phonopy 4.13 for the interpolation, with our own scripts for the force constants and sums", "known_error": "In our tests on crystals that r²SCAN makes magnetic metals, the highest optical frequency at Γ, without any longitudinal shift, was typically 4% from the measured one and at worst 19% (12 crystals), but it gave a stable ferromagnet (hcp Co) a large imaginary mode in two programs."}, "notes": ["The force constants are from frozen waves at 6 distinct wavevectors, on a superlattice that is at least 9 Å across.", "The electrons are smeared by 0.15 eV, which weakens any anomaly that comes from the Fermi surface.", "The sums over the modes are given whether or not the crystal survives to each temperature, and leave out anharmonicity, thermal expansion, the electrons' part and the spins' part.", "The forces are those of its calculated ferrimagnetic order at 0 K.", "The k-points can move a metal's low modes far: in our tests a denser mesh raised one by half in one metal, and made a large imaginary one real in another.", "An instability that the Fermi surface causes between the calculated wavevectors could be missed, as could a weak one to a uniform strain.", "The Debye temperature is that of a Debye spectrum with the same mean frequency, and can lie far from the usual one, which rests on the sound waves.", "A negative frequency is an imaginary one.", "Wavevectors q are in the reciprocal axes of the conventional cell.", "The values leave out spin–orbit coupling.", "The remaining notes are on the crystal's structure and ground state.", "The magnetic orders were compared without spin–orbit coupling, which is strong on Ir, and can change which is lowest.", "r²SCAN+U can choose the wrong magnetic order, or give one to a crystal that really has none."], "caution": "Some of these results are doubtful; see the notes after them.", "values": {"has_imaginary_modes": false, "highest_frequency_cm-1": 815, "optical_frequencies_at_gamma_cm-1": [104, 147, 148, 156, 170, 211, 230, 234, 256, 260, 271, 291, 322, 325, 340, 387, 391, 394, 397, 406, 410, 426, 472, 476, 478, 533, 537, 586, 598, 620, 634, 697, 807], "frequencies_at_zone_boundary_cm-1": {"q = (1, 0, 0)": [60, 83, 89, 90, 142, 159, 162, 201, 208, 210, 219, 236, 246, 277, 290, 298, 324, 341, 365, 375, 395, 416, 428, 430, 438, 446, 494, 513, 531, 555, 589, 614, 615, 659, 691, 753], "q = (0, 0, 1/2)": [62, 91, 108, 129, 140, 148, 166, 178, 203, 205, 239, 253, 256, 258, 318, 333, 334, 344, 358, 364, 380, 391, 396, 423, 434, 464, 469, 501, 517, 544, 570, 617, 624, 634, 735, 779], "q = (1, 0, 1/2)": [81, 104, 122, 127, 166, 168, 184, 187, 205, 216, 217, 222, 226, 250, 307, 308, 323, 350, 362, 367, 390, 400, 412, 424, 440, 444, 485, 501, 546, 579, 586, 589, 610, 653, 728, 730], "q = (1/2, 1/2, 0)": [87, 133, 144, 145, 150, 153, 158, 189, 218, 221, 227, 229, 252, 266, 268, 314, 315, 321, 376, 378, 395, 398, 416, 426, 435, 461, 477, 497, 504, 590, 608, 626, 634, 645, 669, 801], "q = (1/2, 1/2, 1/2)": [121, 130, 142, 144, 164, 178, 180, 198, 199, 200, 223, 228, 246, 280, 291, 311, 333, 333, 341, 350, 365, 391, 394, 426, 461, 463, 479, 498, 556, 565, 589, 613, 649, 663, 718, 761]}, "dispersion_cm-1": {"(ζ, 0, 0)": {"ζ = 0": [0, 0, 0, 104, 147, 148, 156, 170, 211, 230, 234, 256, 260, 271, 291, 322, 325, 340, 387, 391, 394, 397, 406, 410, 426, 472, 476, 478, 533, 537, 586, 598, 620, 634, 697, 807], "ζ = 1/2*": [75, 90, 143, 147, 150, 157, 161, 178, 213, 219, 232, 251, 252, 261, 285, 310, 329, 345, 367, 374, 385, 402, 410, 423, 439, 460, 474, 485, 524, 531, 606, 611, 622, 667, 704, 810], "ζ = 1": [60, 83, 89, 90, 142, 159, 162, 201, 208, 210, 219, 236, 246, 277, 290, 298, 324, 341, 365, 375, 395, 416, 428, 430, 438, 446, 494, 513, 531, 555, 589, 614, 615, 659, 691, 753]}, "(0, ζ, 0)": {"ζ = 0": [0, 0, 0, 104, 147, 148, 156, 170, 211, 230, 234, 256, 260, 271, 291, 322, 325, 340, 387, 391, 394, 397, 406, 410, 426, 472, 476, 478, 533, 537, 586, 598, 620, 634, 697, 807], "ζ = 1/2*": [-7, 66, 118, 137, 144, 145, 157, 175, 213, 215, 232, 239, 246, 272, 287, 300, 314, 329, 373, 384, 389, 414, 428, 430, 431, 461, 487, 505, 532, 570, 610, 618, 627, 633, 648, 773], "ζ = 1": [60, 83, 89, 90, 142, 159, 162, 201, 208, 210, 219, 236, 246, 277, 290, 298, 324, 341, 365, 375, 395, 416, 428, 430, 438, 446, 494, 513, 531, 555, 589, 614, 615, 659, 691, 753]}, "(0, 0, ζ)": {"ζ = 0": [0, 0, 0, 104, 147, 148, 156, 170, 211, 230, 234, 256, 260, 271, 291, 322, 325, 340, 387, 391, 394, 397, 406, 410, 426, 472, 476, 478, 533, 537, 586, 598, 620, 634, 697, 807], "ζ = 1/4*": [37, 57, 95, 119, 130, 143, 168, 178, 206, 229, 230, 236, 258, 260, 316, 327, 337, 343, 361, 382, 383, 394, 402, 425, 432, 464, 474, 488, 525, 539, 579, 612, 619, 634, 714, 796], "ζ = 1/2": [62, 91, 108, 129, 140, 148, 166, 178, 203, 205, 239, 253, 256, 258, 318, 333, 334, 344, 358, 364, 380, 391, 396, 423, 434, 464, 469, 501, 517, 544, 570, 617, 624, 634, 735, 779]}}, "density_of_states": {"bin_width_cm-1": 50, "percent_of_modes": [0, 3, 10, 9, 12, 5, 10, 10, 8, 7, 6, 5, 7, 3, 2, 2, 0]}, "mean_frequency_cm-1": 363, "mean_frequency_by_element_cm-1": {"Co": 217, "Sc": 252, "Ir": 213, "O": 427}, "debye_temperature_of_the_mean_frequency_K": 696, "widest_gap_cm-1": 0, "zero_point_energy_meV_per_atom": 67.4, "vibrational_free_energy_meV_per_atom": {"50 K": 67, "100 K": 66, "200 K": 58, "298 K": 43, "600 K": -39, "1000 K": -203}, "vibrational_entropy_J_per_K_mol_atoms": {"50 K": 0.8, "100 K": 3.8, "200 K": 11.4, "298 K": 18.2, "600 K": 33.1, "1000 K": 45.3}, "isochoric_heat_capacity_J_per_K_mol_atoms": {"50 K": 2.1, "100 K": 7.1, "200 K": 14.9, "298 K": 19.0, "600 K": 23.1, "1000 K": 24.3}, "isochoric_specific_heat_at_298_K_J_per_g_K": 0.487, "mean_on_site_force_constant_N_per_m": {"Co": 221, "Sc": 197, "Ir": 804, "O": 200}, "rms_displacement_along_one_axis_at_298_K_Å": null, "rms_displacement_along_one_axis_at_0_K_Å": null, "rms_displacement_by_axis_at_298_K_Å": null}, "structure": {"cell": {"a": 6.407, "b": 6.72, "c": 6.303}, "sites": [["Co", "2a", 0, 0, 0], ["Sc", "4l", 0, 0.5, 0.2433], ["Ir", "2d", 0, 0, 0.5], ["O", "4g", 0.2845, 0, 0], ["O", "4h", 0.2931, 0, 0.5], ["O", "8n", 0, 0.1867, 0.2738]], "relaxed_in": "r²SCAN+U (U = 2.3 eV on Co)", "starting_structure": "a calculated one from the Alexandria database"}, "ground_state": {"method": "r²SCAN+U", "program": "dft", "energy_above_hull_meV_per_atom": 95, "magnetic_order": "ferrimagnetic"}, "notes_on_the_results": {"notes": ["No mode is imaginary at the wavevectors that were calculated. Between them the interpolation dips to 26i cm⁻¹ in a few modes, which is probably its own error. Calculated directly at q = (0, 1/3, 0), where it gave 26i, the lowest mode is 34 cm⁻¹.", "The zone's boundary is listed only where a wave doubles the cell. The softest mode there has 45% of its kinetic energy on Ir, 23% on Sc, 18% on O and 15% on Co, and moves the atoms mostly along a.", "The spectrum has no gap wider than 6 cm⁻¹.", "The displacements are unsettled and may be far off, and the sums at 50 to 200 K are less sure than the rest, since they rest on the longest waves, which the interpolation makes too soft.", "It's calculated as a metal, without LO–TO splitting, so if the real crystal has a gap, the top of each band of modes may be too low.", "The dispersion's lines are in the reciprocal axes of the conventional cell, and run from Γ up to the wave that doubles the primitive cell. A point with * is interpolated, which is least sure for the lowest branches, and can make a real mode imaginary. On a superlattice under 10 Å across, a low mode with * can be off by half or more, as one was in our test of HfVGe. Here the interpolation may well make the lowest modes too soft.", "The remaining notes are on the crystal's structure and ground state.", "The crystal comes out as a metal with its U, which suits insulators: a U favours moments, and an order of charges or orbitals that would open a gap can be missed.", "Spin–orbit coupling takes the ground state's density of states at the Fermi level from 0.26 to 0.32 per eV per atom."]}, "run_times": {"this_property": ["r²SCAN+U single point, 62 runs (spin-polarised): from 29 s (12 atoms, 512 k-points) to 12 min (72 atoms, 100 k-points) on 16 vCPUs, summing to 2.4 h.", "phonopy, phonon spectrum and thermal properties from given force constants (12 atoms): 3 s on 4 vCPUs (Intel Xeon).", "phonopy, phonon density of states from given force constants (12 atoms): 2 s on 4 vCPUs (Intel Xeon).", "phonopy, phonon dispersion from given force constants (12 atoms): 2 s on 4 vCPUs (Intel Xeon).", "Together these used 39 vCPU-hours."]}}